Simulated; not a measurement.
{"formula": "Mg3Pd2Pt", "space_group": "P-3m1", "property": "orbital make-up of the electronic states", "method": {"name": "r²SCAN, with Löwdin's projections of the states", "program": "our DFT code", "known_error": "In our tests on 61 crystals, our DFT code and VASP agreed within 0.05 eV on a centre and 1 point on a share nine times in ten, but another choice of orbitals often changes a share by 10 to 60% of itself, and typically moves a centre by 0.1 eV, or by 0.3 for an early metal's d and 0.7 for a metal's p."}, "notes": ["Our DFT code projects the states on free atoms' orbitals, made orthogonal by Löwdin's method, and our own script averages over energy, so counts and shares are approximate.", "A shell's centre is the mean energy of the middle 80% of its filled states, over all its element's atoms, and its marks are the means around their 10% and 90% points. Its count includes its share of the bonds, so a formally empty shell has one too.", "Energies are from the Fermi level, and states are counted down to −12 eV. A shell may have gaps between its marks, so its centre is a mean and needn't be a level. Weight in a distant band can pull a mark far out, and the centre too.", "Densities of states are of both spins, and are converged to about 5%, except beside narrow peaks and in dips. Those at the Fermi level are averaged over about 0.1 eV, so beside a steep edge they take in its tail.", "These states are calculated without spin–orbit coupling, which would split Pt 5d."], "caution": "Some of these results are doubtful; see the notes after them.", "values": {"filled_shells": {"Pd 4d": {"electrons_per_atom": 9.6, "centre_eV": -3.25, "lower_mark_eV": -4.6, "upper_mark_eV": -2.1}, "Pt 5d": {"electrons_per_atom": 9.4, "centre_eV": -3.38, "lower_mark_eV": -4.7, "upper_mark_eV": -2.1}}, "states_at_the_fermi_level_per_eV_per_atom": 0.33, "mean_states_per_eV_per_atom_in_ranges_from_the_fermi_level": {"−1.5 to 0 eV": 0.27, "−0.3 to 0 eV": 0.35, "0 to 0.3 eV": 0.37, "0 to 1.5 eV": 0.31}, "shares_at_the_fermi_level_percent": {"Pd 4d": 20, "Pt 5d": 11, "the rest": 69}, "states_at_the_fermi_level_per_eV_per_atom_of_its_element": {"Pd 4d": 0.2, "Pt 5d": 0.22}}, "structure": {"cell": {"a": 4.451, "c": 10.896}, "sites": [["Mg", "2c", 0, 0, 0.2487], ["Mg", "2d", "1/3", "2/3", 0.0832], ["Mg", "2d", "1/3", "2/3", 0.5844], ["Pd", "1a", 0, 0, 0], ["Pd", "1b", 0, 0, 0.5], ["Pd", "2d", "1/3", "2/3", 0.3341], ["Pt", "2d", "1/3", "2/3", 0.833]], "relaxed_in": "r²SCAN", "starting_structure": "a calculated one from the Alexandria database"}, "ground_state": {"method": "r²SCAN", "program": "our DFT code", "energy_above_hull_meV_per_atom": 3, "magnetic_order": "none"}, "notes_on_the_results": {"notes": ["Within 1.5 eV of the Fermi level the density of states, per eV and atom and averaged over about 0.1 eV, is highest (0.44) at −1.45 eV. Within 1.5 eV of the Fermi level it is lowest (0.17) at −0.55 eV.", "The rest of the states lies in shells that aren't named, such as most elements' outer s, or in no orbital, as between the atoms. At the Fermi level it is so large that the named shells are a poor description. Most metals' empty p shells aren't projected on, so their neighbours' counts and shares take in part of that weight."]}, "run_times": {"this_property": ["Our DFT code, r²SCAN single point with density of states (12 atoms, 324 k-points, 1,734-point k-mesh for the density of states): 19 s on 16 vCPUs (AMD EPYC)."]}}